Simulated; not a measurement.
{"material": "ZrO2 with Al on 3.12% of the cation sites and Cl on 1.56% of the anion sites, stress-free", "series": ["ZrO2 with 1 Al on cation sites and 1 X on anion sites, in a cell of 32 formula units, stress-free: the element X changes", "Fluorite oxides with 1 Al on cation sites and 1 Cl on anion sites, in a cell of 32 formula units, stress-free: the host changes", "ZrO2 with 1 X on cation sites and 1 Cl on anion sites, in a cell of 32 formula units, stress-free: the element X changes", "ZrO2 with n Al on cation sites and n Cl on anion sites, in a cell of 32 formula units, stress-free: the number n changes"], "method": "Plane-wave PAW DFT in our DFT code, with static nuclei, in a neutral periodic cell of 32 formula units, Zr31AlO63Cl. Structures were searched with the learned potential PET-MAD, which also proposed the steps, and relaxed on r²SCAN+rVV10's forces at the k-point (¼, ¼, ¼). Values in r²SCAN, PBEsol and LDA are each relaxed again in that functional, on its own lattice, and HSE06's are single points on the r²SCAN+rVV10 structures. Energies, gaps and charges are taken on four k-points that include Γ, after a search for lower electronic states, which also tries spin in the main method, and in the others if the gap is narrow. A gap is between the last filled and the first empty level there, a defect's included. The smooth cutoff is centred at 570 eV, or 510 eV in HSE06. The cell's edges are free and its angles held, but for the monoclinic phase's own. The polar phase's long axis is a, its polar and spacer layers alternate along b, and its polar axis is c. Space groups are those of the pure oxides. Each phase was tested for a plateau by relaxing its atoms further, towards 0.001 eV/Å, and then its cell if they moved, and any fall of over 0.5 meV per formula unit was kept. The cations are in one fixed quasi-random arrangement. Coordinations are Hoppe's effective ones, with their weighted bond lengths. PET-MAD tried each compensating vacancy or guest anion on each site in turn, separately in each stress-free phase. The search for the tetragonal phase leans against forms in which Hf and Zr lose their eighth bond, and of two searches for a sevenfold phase, one that keeps it whole is preferred to one that half collapses. Two cells' levels are lined up by the mean electrostatic potential at their O atoms. There is no vibrational, surface or interface energy.", "known_errors": ["The checks against measurements give mean differences, for r²SCAN+rVV10 unless another method is named. Our marks were set beforehand. A value's is in brackets, and changes between compositions or stresses have to be within 50% of their size, with 80% going the right way.", "The polar phase's lattice constants, against measured ones of HfO2 with Ce, Y or Zr and of ZrO2: 0.6% off on 16 values (mark 1%). This met our marks.", "The HSE06 gap, against a film of Hf0.5Zr0.5O2: 6% too high on 1 value (mark 10%). This met our marks.", "The tetragonal phase's energy over the monoclinic's at 0 K, against the heats of that change in hot HfO2 and ZrO2: 28% too high on 2 values (mark 30%); the change is 98% off. This missed our marks.", "Whether the dopants with which one lab found a high remanent polarisation (Y, La, Sr, Ba, Nd, Sm and Er) favour polar over monoclinic HfO2, at 6.25%, more than those with a low one (Al, Ga, In, Mg, Co and Ni): 42 of 42 pairs go the right way. This met our marks. The order within either group wasn't tested.", "Which way HfO2's phases move with more Y, Sr, Ba, Mg or Ce, against experiment: 5 of 6 go the right way. This met our marks. The wrong one is Mg's.", "Other dopants weren't checked, nor the effects of vacancies or strain.", "VASP's r²SCAN+rVV10 differs by 6% on 23 energies (of 36 meV per formula unit on average).", "In undoped crystals, on 33 energies (of 47 meV per formula unit on average), the differences from the RPA are 6% for r²SCAN+rVV10, 33% for r²SCAN, 13% for PBEsol, 35% for LDA and 50% for HSE06.", "A doped cell's stress-free phases are searched twice, the second time harder. So a lower form may remain.", "Another quasi-random arrangement of the dopants changed 84 energies between phases by 24% on average, and 28 meV per formula unit at most."], "energy_over_the_polar_phase_meV_per_formula_unit": {"monoclinic (P2₁/c)": {"r²SCAN+rVV10": -31.2, "r²SCAN": -47.0, "PBEsol": -49.7, "LDA": -37.4, "HSE06": -59.4, "methods_agree_on_the_sign": "yes"}, "antipolar orthorhombic (Pbca)": {"r²SCAN+rVV10": -2.4, "r²SCAN": 3.2, "PBEsol": 0.1, "LDA": -3.0, "HSE06": 7.4, "methods_agree_on_the_sign": "no"}, "tetragonal (P4₂/nmc)": {"r²SCAN+rVV10": 19.0, "r²SCAN": 22.2, "PBEsol": 19.6, "LDA": 4.3, "HSE06": 24.4, "methods_agree_on_the_sign": "yes"}}, "lowest_of_these": {"r²SCAN+rVV10": "monoclinic", "r²SCAN": "monoclinic", "PBEsol": "monoclinic", "LDA": "monoclinic", "HSE06": "monoclinic"}, "changes": {"from": "ZrO2, stress-free", "the monoclinic (P2₁/c) phase's energy over the polar phase's, in meV per formula unit": {"r²SCAN+rVV10": 3.0, "r²SCAN": 3.4, "PBEsol": 3.0, "LDA": 2.1, "HSE06": 3.3, "methods_agree_on_the_sign": "yes"}, "the antipolar orthorhombic (Pbca) phase's energy over the polar phase's, in meV per formula unit": {"r²SCAN+rVV10": 11.4, "r²SCAN": 13.2, "PBEsol": 11.3, "LDA": 10.2, "HSE06": 14.8, "methods_agree_on_the_sign": "yes"}, "the tetragonal (P4₂/nmc) phase's energy over the polar phase's, in meV per formula unit": {"r²SCAN+rVV10": -7.8, "r²SCAN": -8.2, "PBEsol": -6.4, "LDA": -5.8, "HSE06": -7.3, "methods_agree_on_the_sign": "yes"}, "the polar phase's gap, in eV": {"r²SCAN+rVV10": -0.03, "r²SCAN": -0.02, "PBEsol": -0.03, "LDA": -0.06, "HSE06": -0.05, "methods_agree_on_the_sign": "too close to tell"}, "the polar phase's last filled and first empty levels, in eV": {"HSE06": [0.05, 0.0]}}, "phases": {"polar orthorhombic (Pca2₁)": {"search": "PET-MAD relaxed 91 starts, of which 91 kept this phase, and r²SCAN+rVV10 refined 3.", "r²SCAN+rVV10": {"a_b_c_A": [5.295, 5.063, 5.09], "volume_per_cation_site_A3": 34.11, "by_element": {"Al": {"coordination": 5.3, "bond_A": 1.924, "bader_charge_e": 2.58}, "Zr": {"coordination": 6.6, "bond_A": 2.144, "bader_charge_e": 2.69}, "O": {"coordination": 3.3, "bond_A": 2.134, "bader_charge_e": -1.35}, "Cl": {"coordination": 2.6, "bond_A": 2.395, "bader_charge_e": -0.77}}, "mean_anion_shifts_from_fluorite_A": {"tetragonal_along_a": 0.374, "polar_along_c": 0.264, "antipolar_along_c": 0.276}, "rms_shift_from_the_pure_phase_A": 0.12}, "r²SCAN": {"a_b_c_A": [5.314, 5.074, 5.105]}, "PBEsol": {"a_b_c_A": [5.28, 5.053, 5.078]}, "LDA": {"a_b_c_A": [5.233, 5.018, 5.038]}, "gap_eV": {"r²SCAN+rVV10": 4.37, "r²SCAN": 4.38, "PBEsol": 3.84, "LDA": 3.84, "HSE06": 5.47}, "lowest_sites_found": [{"what": "Cl", "bonded_sites": ["Al", "Zr", "Zr"], "nearest_dopant_A": 2.0}]}, "monoclinic (P2₁/c)": {"search": "PET-MAD relaxed 91 starts, of which 91 kept this phase, and r²SCAN+rVV10 refined 4.", "r²SCAN+rVV10": {"a_b_c_A": [5.328, 5.141, 5.215], "angles_deg": [90.0, 90.0, 99.1], "volume_per_cation_site_A3": 35.26, "by_element": {"Al": {"coordination": 5.0, "bond_A": 1.914, "bader_charge_e": 2.59}, "Zr": {"coordination": 6.6, "bond_A": 2.14, "bader_charge_e": 2.68}, "O": {"coordination": 3.4, "bond_A": 2.133, "bader_charge_e": -1.35}, "Cl": {"coordination": 2.8, "bond_A": 2.42, "bader_charge_e": -0.76}}}, "r²SCAN": {"a_b_c_A": [5.367, 5.163, 5.205], "angles_deg": [90.0, 90.0, 99.2]}, "PBEsol": {"a_b_c_A": [5.322, 5.136, 5.199], "angles_deg": [90.0, 90.0, 99.4]}, "LDA": {"a_b_c_A": [5.261, 5.093, 5.174], "angles_deg": [90.0, 90.0, 99.4]}, "gap_eV": {"r²SCAN+rVV10": 4.11, "r²SCAN": 4.19, "PBEsol": 3.58, "LDA": 3.56, "HSE06": 5.19}, "last_filled_and_first_empty_levels'_shifts_from_the_polar_phase_eV": {"HSE06": [0.0, -0.28]}, "lowest_sites_found": [{"what": "Cl", "bonded_sites": ["Al", "Zr", "Zr"], "nearest_dopant_A": 2.0}]}, "antipolar orthorhombic (Pbca)": {"search": "PET-MAD relaxed 115 starts, of which 115 kept this phase, and r²SCAN+rVV10 refined 6.", "r²SCAN+rVV10": {"a_b_c_A": [5.273, 5.03, 5.09], "volume_per_cation_site_A3": 33.75, "by_element": {"Al": {"coordination": 4.2, "bond_A": 1.855, "bader_charge_e": 2.58}, "Zr": {"coordination": 6.7, "bond_A": 2.149, "bader_charge_e": 2.69}, "O": {"coordination": 3.4, "bond_A": 2.135, "bader_charge_e": -1.35}, "Cl": {"coordination": 2.6, "bond_A": 2.463, "bader_charge_e": -0.78}}}, "r²SCAN": {"a_b_c_A": [5.282, 5.044, 5.106]}, "PBEsol": {"a_b_c_A": [5.261, 5.02, 5.078]}, "LDA": {"a_b_c_A": [5.223, 4.984, 5.033]}, "gap_eV": {"r²SCAN+rVV10": 4.06, "r²SCAN": 4.04, "PBEsol": 3.55, "LDA": 3.56, "HSE06": 5.14}, "last_filled_and_first_empty_levels'_shifts_from_the_polar_phase_eV": {"HSE06": [0.17, -0.17]}, "lowest_sites_found": [{"what": "Cl", "bonded_sites": ["Al", "Zr", "Zr"], "nearest_dopant_A": 2.0}]}, "tetragonal (P4₂/nmc)": {"search": "PET-MAD relaxed 91 starts, of which 90 kept this phase, and r²SCAN+rVV10 refined 2.", "r²SCAN+rVV10": {"a_b_c_A": [5.224, 5.091, 5.091], "volume_per_cation_site_A3": 33.85, "by_element": {"Al": {"coordination": 4.1, "bond_A": 1.809, "bader_charge_e": 2.57}, "Zr": {"coordination": 6.5, "bond_A": 2.15, "bader_charge_e": 2.69}, "O": {"coordination": 3.2, "bond_A": 2.133, "bader_charge_e": -1.35}, "Cl": {"coordination": 3.4, "bond_A": 2.494, "bader_charge_e": -0.76}}, "rms_shift_from_the_pure_phase_A": 0.14, "share_of_Hf_and_Zr_with_eight_bonds_of_those_that_vacancies_allow": 1}, "r²SCAN": {"a_b_c_A": [5.251, 5.102, 5.102]}, "PBEsol": {"a_b_c_A": [5.198, 5.079, 5.079]}, "LDA": {"a_b_c_A": [5.126, 5.042, 5.042]}, "gap_eV": {"r²SCAN+rVV10": 4.42, "r²SCAN": 4.44, "PBEsol": 3.84, "LDA": 3.82, "HSE06": 5.52}, "last_filled_and_first_empty_levels'_shifts_from_the_polar_phase_eV": {"HSE06": [-0.02, 0.03]}, "lowest_sites_found": [{"what": "Cl", "bonded_sites": ["Al", "Zr", "Zr", "Zr"], "nearest_dopant_A": 2.1}]}, "non-polar orthorhombic (Pbcn)": {"search": "PET-MAD relaxed 91 starts, of which 91 kept this phase, and r²SCAN+rVV10 refined 2.", "not_found": "In r²SCAN+rVV10 it relaxed to a structure nearer to the polar phase. It ended 0.12 Å rms from the pure polar phase, with 0 atoms over 0.7 Å from its sites, and 9% of the way to the Pbcn phase. That end lies at +0.0 meV per formula unit from the polar phase."}}, "r²SCAN+rVV10_structure_of_the_polar_phase": {"cell_A": [[10.591, 0.0, 0.0], [0.0, 10.125, 0.0], [0.0, 0.0, 10.18]], "fractional_positions": {"Al": "0.0544 0.0301 0.0340", "Zr": "0.0156 0.0078 0.4989; 0.9877 0.2409 0.2458; 0.9816 0.2395 0.7528; 0.0130 0.5135 0.9964; 0.0151 0.5037 0.4942; 0.9842 0.7456 0.2470; 0.9855 0.7336 0.7309; 0.2405 0.0059 0.2561; 0.2287 0.0071 0.7580; 0.2653 0.2467 0.9998; 0.2634 0.2409 0.5024; 0.2331 0.5106 0.2470; 0.2330 0.5077 0.7482; 0.2639 0.7455 0.9988; 0.2655 0.7414 0.4994; 0.5127 0.0084 0.0001; 0.5150 0.0095 0.4999; 0.4860 0.2425 0.2512; 0.4830 0.2397 0.7485; 0.5102 0.5062 0.9991; 0.5147 0.5073 0.5006; 0.4834 0.7407 0.2512; 0.4822 0.7422 0.7492; 0.7366 0.0063 0.2478; 0.7325 0.0079 0.7476; 0.7653 0.2426 0.9984; 0.7667 0.2398 0.4966; 0.7356 0.5041 0.2505; 0.7340 0.5056 0.7490; 0.7485 0.7358 0.0041; 0.7631 0.7408 0.4963", "O": "0.1469 0.1457 0.1335; 0.1158 0.1443 0.3797; 0.1342 0.1428 0.6326; 0.1025 0.1412 0.8890; 0.0678 0.4103 0.1734; 0.1826 0.4077 0.4251; 0.0658 0.4086 0.6758; 0.1811 0.4116 0.9264; 0.1324 0.6479 0.1223; 0.1144 0.6438 0.3720; 0.1336 0.6407 0.6197; 0.1114 0.6488 0.8700; 0.0681 0.9171 0.1848; 0.1850 0.9093 0.4315; 0.0679 0.9048 0.6751; 0.1874 0.9214 0.9472; 0.3897 0.1086 0.1275; 0.3662 0.1078 0.3782; 0.3833 0.1051 0.6266; 0.3590 0.1108 0.8760; 0.3197 0.3450 0.1769; 0.4320 0.3403 0.4300; 0.3159 0.3420 0.6782; 0.4306 0.3422 0.9262; 0.3827 0.6079 0.1245; 0.3642 0.6060 0.3750; 0.3839 0.6074 0.6245; 0.3611 0.6073 0.8746; 0.3178 0.8396 0.1816; 0.4320 0.8414 0.4295; 0.3124 0.8397 0.6841; 0.4310 0.8418 0.9277; 0.6411 0.1392 0.1240; 0.6158 0.1425 0.3738; 0.6345 0.1435 0.6239; 0.6048 0.1405 0.8754; 0.5684 0.4056 0.1759; 0.6813 0.4072 0.4267; 0.5656 0.4088 0.6788; 0.6808 0.4103 0.9274; 0.6302 0.6388 0.1280; 0.6141 0.6420 0.3759; 0.6351 0.6427 0.6261; 0.6085 0.6417 0.8770; 0.5675 0.9050 0.1762; 0.6821 0.9091 0.4264; 0.5644 0.9080 0.6759; 0.6781 0.9050 0.9253; 0.9056 0.1106 0.1072; 0.8666 0.1055 0.3670; 0.8853 0.1059 0.6185; 0.8431 0.1304 0.8568; 0.8190 0.3387 0.1795; 0.9315 0.3399 0.4234; 0.8167 0.3441 0.6703; 0.9281 0.3538 0.9221; 0.8815 0.6073 0.1209; 0.8649 0.6066 0.3710; 0.8829 0.6023 0.6179; 0.8601 0.6219 0.8703; 0.8129 0.8371 0.1817; 0.9336 0.8396 0.4287; 0.8173 0.8404 0.6732", "Cl": "0.9380 0.8758 0.9324"}}, "run_times": ["one phase's search with PET-MAD, and its r²SCAN+rVV10 relaxations in our DFT code, 10 runs (96 atoms): 325 to 1,448 s each on 8 vCPUs (AMD EPYC, AMD EPYC 9755, Intel Xeon).", "tighter r²SCAN+rVV10 relaxations of the phases in our DFT code, 4 runs (96 atoms): 67 to 86 s each on 8 vCPUs (AMD EPYC 9755).", "r²SCAN+rVV10 single points in our DFT code, with a search for lower electronic states and Bader charges (96 atoms): 1,790 s on 8 vCPUs (AMD EPYC 9755).", "the phases, bands and saddle relaxed again in r²SCAN, in our DFT code, with steps from PET-MAD (96 atoms): 1,894 s on 8 vCPUs (AMD EPYC 9755).", "tighter r²SCAN relaxations of the phases in our DFT code (96 atoms): 208 s on 8 vCPUs (AMD EPYC 9755).", "r²SCAN single points in our DFT code, with a search for lower electronic states (96 atoms): 731 s on 8 vCPUs (AMD EPYC 9755).", "the phases, bands and saddle relaxed again in PBEsol, in our DFT code, with steps from PET-MAD (96 atoms): 1,137 s on 8 vCPUs (AMD EPYC 9755).", "tighter PBEsol relaxations of the phases in our DFT code (96 atoms): 200 s on 8 vCPUs (AMD EPYC 9755).", "PBEsol single points in our DFT code, with a search for lower electronic states (96 atoms): 158 s on 8 vCPUs (AMD EPYC 9755).", "the phases, bands and saddle relaxed again in LDA, in our DFT code, with steps from PET-MAD (96 atoms): 1,466 s on 8 vCPUs (AMD EPYC 9755).", "tighter LDA relaxations of the phases in our DFT code (96 atoms): 165 s on 8 vCPUs (AMD EPYC 9755).", "LDA single points in our DFT code, with a search for lower electronic states (96 atoms): 139 s on 8 vCPUs (AMD EPYC 9755).", "HSE06 single points in our DFT code, with a search for lower electronic states (96 atoms): 57 s on one H100."]}